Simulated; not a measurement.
{"film": "amorphous Sc₂O₃", "guest": "Pd", "method": "Plane-wave PAW DFT in our DFT code, at Γ, in fixed periodic cells with one added atom of the guest. Many starts were proposed by a learned potential, and r²SCAN found every structure here, with a cutoff of 330 eV, coarse grids and a held total spin. Energies are single points at those structures, with a free spin and the program's search for lower electronic states, in r²SCAN, r²SCAN+rVV10 and PBEsol at 570 eV, and in HSE06 and DD-PBE0 at 510 eV. (The cutoffs are smooth, and the program's warnings quote their upper ends, 10% higher.) Another method may prefer another site, spin or path than r²SCAN's. DD-PBE0 is PBE0 with 1/ε∞ of exact exchange, here 0.23. A full shell with a wide gap was tested for a magnetic state only in r²SCAN. There is no spin–orbit coupling, and no thermal or zero-point term. A cell's highest filled and lowest empty Kohn–Sham levels are given where they lie at the guest, shifted for its images, which can put them outside the gap.", "cells": "The film is modelled by 6 periodic cells, with no surface, which were chosen from 11 for a low energy and a wide gap. First the learned potential PET-MAD-S 1.6 quenched them from the melt at a median rate of about 300 K/ps, with springs to keep hot anions from pairing. r²SCAN, in an earlier build of our DFT code, then aged each by keeping whichever of over 100 local disturbances lowered it, and r²SCAN+rVV10 relaxed it to zero stress. This record uses 2 of them.", "check_against_measurements": "We found no measured energy of solution or charge level to check these against. Ten ions' bonds in silica, two silicate glasses and As₂Se₃ were a mean of 3.7% from those in X-ray absorption, and mostly too long, which missed our mark of 3%. The measured ions have compensating charges nearby, which these lack, and six are in a glass of another composition.", "known_errors": "Cells scatter by a median 0.14 eV, and in 10 trials another seed's first search moved the stablest energy by a mean of 0.15 eV (each about 6% of a typical one), and at worst by 0.65 eV. In cells four times as large, 9 energies at charge +1 moved by a mean of 0.02 eV (about 1%), 16 at +2 by 0.10 eV (2%), and 10 at higher charges by 0.25 eV (5%), and at worst by 0.53 eV. About a tenth of charged sites have a potential that is centred away from the guest, and can be further off. VASP's r²SCAN, at the same structures, differed from 21 energies of solution by a mean of 0.04 eV (1.5%). A search twice as hard found a site over 0.1 eV lower for 16 of 81 charges, and ended that much higher for 3. Real films have rarer and deeper sites, and other defects, than a few small cells do, and their density may differ.", "film_alone": {"atoms_in_a_cell": {"O": 63, "Sc": 42}, "density_g_per_cm3": 3.88, "r²SCAN_permittivity_at_Γ_as_a_median_of_three_cells": {"static": 20.17, "optical": 4.29}, "gap_at_Γ_eV": {"r²SCAN": 4.35, "r²SCAN+rVV10": 4.34, "PBEsol": 3.83, "HSE06": 5.58, "DD-PBE0": 6.14}}, "definitions": "An energy of solution is that of moving one atom from its own crystal (fcc Pd, relaxed in each semilocal method on a dense mesh), or from the vacuum, to the lowest site found in a cell. Any electrons go to or from the middle of that method's gap. A real contact sets another Fermi level, and each eV higher adds the charge × 1 eV, so a negative energy needn't mean that the metal dissolves. A charge is the whole cell's, and needn't be the guest's oxidation state. Its images are corrected by Kumagai and Oba's scheme. Charges from −1 to +2 were tried. A learned potential relaxed over 100 starts in a cell, in its voids and its bonds, and at each charge r²SCAN relaxed the lowest few and some others. In cell 1 r²SCAN also started from low sites found there for Mg and Mn. In cell 2 r²SCAN also started from low sites found there for Au and V. The guest replaces no atom, so a slow reaction with the film could end lower. A charge has values only if r²SCAN leaves no loose electron, hole or spin in the film in at least half of the cells, though the film's own bonds may take up or give a pair of electrons. A level under 0 or over the gap lies in a band. Two of the film's atoms count as bonded up to 0.33 Å over their covalent radii's sum, unless both are Si, Ge, B or P and they share two or more N, O or C neighbours. A bond is listed as broken or made only if their distance also changes by over 0.5 Å, and a metal's contacts with metals, Si or Ge aren't listed.", "stablest_charge_at_mid-gap": {"r²SCAN": "0", "r²SCAN+rVV10": "0", "PBEsol": "0", "HSE06": "0", "DD-PBE0": "0"}, "its_mean_energy_of_solution_eV": {"from_its_crystal": {"r²SCAN": 1.57, "r²SCAN+rVV10": 1.46, "PBEsol": 1.43}, "from_the_free_atom": {"r²SCAN": -2.52, "r²SCAN+rVV10": -2.98, "PBEsol": -3.01, "HSE06": -1.54, "DD-PBE0": -1.58}}, "references'_moments_μB": {"an_atom_of_its_crystal": {"r²SCAN": 0.4, "r²SCAN+rVV10": 0.4, "PBEsol": 0.2}}, "mean_charge_levels_over_the_valence_edge_eV": {"r²SCAN": {"+2/0": 1.9, "0/−1": 4.17}, "r²SCAN+rVV10": {"+2/0": 1.88, "0/−1": 4.16}, "PBEsol": {"+2/0": 1.68, "0/−1": 3.76}, "HSE06": {"+2/+1": 2.62, "+1/0": 2.67, "0/−1": 5.1}, "DD-PBE0": {"+2/+1": 2.9, "+1/0": 2.93, "0/−1": 5.37}}, "methods_agree_on": {"the_stablest_charge": true, "the_sign_from_its_crystal": true, "the_sign_from_the_free_atom": true}, "by_charge": {"−1": {"mean_from_its_crystal_eV": {"r²SCAN": 3.57, "r²SCAN+rVV10": 3.45, "PBEsol": 3.27}, "mean_from_the_free_atom_eV": {"r²SCAN": -0.52, "r²SCAN+rVV10": -0.99, "PBEsol": -1.17, "HSE06": 0.77, "DD-PBE0": 0.72}, "r²SCAN_lowest_sites": {"cell 1": {"from_its_crystal_eV": 3.69, "charge_correction_in_that_eV": 0.12, "film's_bonds_changed": {"broken": {"Sc–O": 12}, "made": {"Sc–O": 11}}, "neighbours_Å": "O 2.14, O 2.15, O 2.49, O 2.55, Sc 2.70", "guest's_Bader_charge_e": -0.02, "cell's_moment_μB": 1.0, "guest's_Hirshfeld_moment_μB": 0.04, "atoms_within_3.6_Å_of_the_guest_xyz": "O 1.12 -0.90 -1.58; O -1.20 0.00 1.78; O 2.00 1.43 -0.43; O 1.44 -1.41 1.56; Sc -1.62 1.61 -1.44; Sc -2.59 -0.97 0.41; O -0.80 2.71 0.31; Sc 1.65 -2.36 -0.19; Sc -0.41 -2.15 1.90; Sc -0.55 -1.18 -2.76; O -1.99 -1.87 -1.44; O -0.11 -3.22 0.30; Sc 0.95 3.08 -0.82; Sc -0.06 0.77 3.32; O -3.27 0.65 -0.71; Sc 2.98 0.09 -1.65; O 0.02 2.37 -2.52; O 1.49 1.83 2.59"}, "cell 2": {"from_its_crystal_eV": 3.45, "charge_correction_in_that_eV": 0.1, "film's_bonds_changed": {"broken": {"Sc–O": 11}, "made": {"Sc–O": 10}}, "neighbours_Å": "O 2.15, O 2.27, Sc 2.69, Sc 2.76, Sc 2.78, Sc 3.00", "guest's_Bader_charge_e": -0.4, "cell's_moment_μB": 1.0, "guest's_Hirshfeld_moment_μB": 0.26, "highest_filled_level": {"over_the_film's_valence_edge_eV": 3.65, "share_on_the_guest": 0.3}, "lowest_empty_level": {"over_the_film's_valence_edge_eV": 4.32, "share_on_the_guest": 0.24}, "atoms_within_3.6_Å_of_the_guest_xyz": "O 0.40 0.25 2.10; O 0.60 0.32 -2.17; Sc -2.14 -1.51 0.61; Sc -0.41 -1.73 -2.11; Sc -1.21 1.31 -2.13; O -2.76 -0.06 -0.85; Sc 2.59 -1.49 0.26; O 2.89 0.37 0.78; O 1.27 -2.48 -1.15; Sc 1.76 1.70 1.80; O 0.59 2.98 0.76; O -1.98 2.53 -0.73; O -1.32 -2.97 -0.58; Sc 0.45 -1.50 3.01; O 1.51 -2.59 1.71; O -1.21 -2.42 2.25; Sc -3.21 1.41 0.59; Sc -1.05 1.33 3.14; O -2.86 -0.15 2.14"}}}, "0": {"mean_from_its_crystal_eV": {"r²SCAN": 1.57, "r²SCAN+rVV10": 1.46, "PBEsol": 1.43}, "mean_from_the_free_atom_eV": {"r²SCAN": -2.52, "r²SCAN+rVV10": -2.98, "PBEsol": -3.01, "HSE06": -1.54, "DD-PBE0": -1.58}, "r²SCAN_lowest_sites": {"cell 1": {"from_its_crystal_eV": 1.74, "film's_bonds_changed": {"broken": {"Sc–O": 16}, "made": {"Sc–O": 13}}, "neighbours_Å": "O 2.12, O 2.17, O 2.50, Sc 2.50, O 2.55, Sc 2.67", "guest's_Bader_charge_e": 0.02, "cell's_moment_μB": 0, "highest_filled_level": {"over_the_film's_valence_edge_eV": 1.55, "share_on_the_guest": 0.62}, "atoms_within_3.6_Å_of_the_guest_xyz": "O -1.30 -0.08 1.67; O 1.18 -1.01 -1.51; O 2.05 1.41 -0.22; Sc -1.66 1.45 -1.19; O 1.57 -0.98 1.75; Sc 1.55 -2.17 0.15; O -0.81 2.60 0.54; Sc 0.32 0.29 2.79; Sc -2.47 -1.43 0.80; Sc -0.60 -1.33 -2.61; O -2.02 -2.01 -1.23; Sc 0.93 2.99 -0.58; O -0.23 -3.17 0.46; O -0.06 2.34 -2.26; O -3.25 0.48 -0.42; Sc 2.99 0.02 -1.46; O -2.04 0.17 -2.89"}, "cell 2": {"from_its_crystal_eV": 1.41, "film's_bonds_changed": {"broken": {"Sc–O": 11}, "made": {"Sc–O": 9}}, "neighbours_Å": "O 2.02, O 2.04, Sc 2.92, Sc 2.98", "guest's_Bader_charge_e": -0.08, "cell's_moment_μB": 0, "highest_filled_level": {"over_the_film's_valence_edge_eV": 1.45, "share_on_the_guest": 0.58}, "atoms_within_3.6_Å_of_the_guest_xyz": "O 0.08 0.06 2.02; O 0.23 0.12 -2.02; Sc 1.55 1.52 1.85; Sc -1.52 1.19 -2.15; O 2.75 0.17 0.90; Sc -0.63 -1.87 -2.14; Sc 2.41 -1.64 0.27; O -2.82 -0.24 -0.83; Sc -2.39 -1.67 0.64; O 0.35 2.84 0.85; O 1.07 -2.61 -1.15; O -2.23 2.40 -0.72; O -1.49 -3.04 -0.57; Sc 0.22 -1.66 3.00; O 1.30 -2.74 1.70; Sc 1.59 1.71 -2.70; Sc -1.31 1.17 3.13"}}}, "+1": {"mean_from_its_crystal_eV": {"r²SCAN": 1.88, "r²SCAN+rVV10": 1.76, "PBEsol": 1.83}, "mean_from_the_free_atom_eV": {"r²SCAN": -2.22, "r²SCAN+rVV10": -2.68, "PBEsol": -2.61, "HSE06": -1.42, "DD-PBE0": -1.44}, "r²SCAN_lowest_sites": {"cell 1": {"from_its_crystal_eV": 1.96, "charge_correction_in_that_eV": 0.02, "film's_bonds_changed": {"broken": {"Sc–O": 17}, "made": {"Sc–O": 13}}, "neighbours_Å": "O 2.13, O 2.15, O 2.21, O 2.35, O 2.53, Sc 2.60", "guest's_Bader_charge_e": 0.45, "cell's_moment_μB": 1.0, "guest's_Hirshfeld_moment_μB": 0.66, "highest_filled_level": {"over_the_film's_valence_edge_eV": 0.99, "share_on_the_guest": 0.47}, "lowest_empty_level": {"over_the_film's_valence_edge_eV": 2.43, "share_on_the_guest": 0.6}, "atoms_within_3.6_Å_of_the_guest_xyz": "O 1.82 1.00 -0.43; O -1.46 -0.57 1.47; O 0.88 -1.39 -1.47; O -1.00 2.09 0.37; O 1.38 -1.36 1.63; Sc -1.91 1.06 -1.41; Sc 0.08 -0.16 2.73; Sc 0.71 2.65 -0.78; Sc 1.35 -2.60 0.09; O -0.27 1.93 -2.43; O 1.42 1.36 2.57; Sc 2.78 -0.46 -1.62; Sc -2.68 -1.91 0.68; Sc -0.76 -1.78 -2.76; O -2.15 -2.38 -1.33; O -3.44 0.06 -0.58; Sc 3.04 1.16 1.28; Sc 0.03 2.81 2.12"}, "cell 2": {"from_its_crystal_eV": 1.79, "charge_correction_in_that_eV": 0.08, "film's_bonds_changed": {"broken": {"Sc–O": 12}, "made": {"Sc–O": 9}}, "neighbours_Å": "O 2.05, O 2.06, O 2.39, O 2.53", "guest's_Bader_charge_e": 0.43, "cell's_moment_μB": 1.0, "guest's_Hirshfeld_moment_μB": 0.65, "highest_filled_level": {"over_the_film's_valence_edge_eV": 1.25, "share_on_the_guest": 0.49}, "lowest_empty_level": {"over_the_film's_valence_edge_eV": 2.6, "share_on_the_guest": 0.59}, "atoms_within_3.6_Å_of_the_guest_xyz": "O 0.23 0.06 -2.04; O 0.01 -0.04 2.06; O -2.27 -0.38 -0.66; O 2.43 0.09 0.71; Sc 1.46 1.46 1.90; O 0.27 2.73 0.85; Sc -1.50 1.16 -2.19; Sc -0.78 -1.92 -2.07; Sc 2.31 -1.83 0.31; O 0.94 -2.67 -1.09; Sc -2.52 -1.86 0.73; O -2.29 2.30 -0.74; Sc 1.57 1.61 -2.71; Sc 0.14 -1.76 3.06; O 1.20 -2.85 1.74; O -1.58 -3.18 -0.51"}}}, "+2": {"mean_from_its_crystal_eV": {"r²SCAN": 2.13, "r²SCAN+rVV10": 2.03, "PBEsol": 1.89}, "mean_from_the_free_atom_eV": {"r²SCAN": -1.96, "r²SCAN+rVV10": -2.41, "PBEsol": -2.55, "HSE06": -1.25, "DD-PBE0": -1.26}, "r²SCAN_lowest_sites": {"cell 1": {"from_its_crystal_eV": 2.24, "charge_correction_in_that_eV": 0.26, "film's_bonds_changed": {"broken": {"Sc–O": 4}, "made": {"Sc–O": 2}}, "neighbours_Å": "O 1.96, O 2.02, O 2.08, O 2.10", "guest's_Bader_charge_e": 0.79, "cell's_moment_μB": 0, "highest_filled_level": {"over_the_film's_valence_edge_eV": 0.15, "share_on_the_guest": 0.57}, "lowest_empty_level": {"over_the_film's_valence_edge_eV": 2.77, "share_on_the_guest": 0.49}, "atoms_within_3.6_Å_of_the_guest_xyz": "O 0.96 -1.58 0.65; O -0.88 1.78 -0.34; O 1.54 0.82 -1.14; O -1.77 -0.82 0.78; O 1.12 1.14 2.14; Sc -2.42 0.77 -1.20; Sc -0.35 2.38 1.55; Sc 0.93 -0.47 -2.71; O -1.04 -0.21 -2.76; Sc 2.05 -0.64 2.29; Sc -0.82 -2.44 1.86; Sc 0.63 2.82 -1.40; O 1.42 -2.29 -2.00; Sc 2.74 -2.12 -0.27; O 1.16 3.31 0.47"}, "cell 2": {"from_its_crystal_eV": 2.02, "charge_correction_in_that_eV": 0.35, "film's_bonds_changed": {"broken": {"Sc–O": 13}, "made": {"Sc–O": 12}}, "neighbours_Å": "O 1.98, O 2.02, O 2.05, O 2.09", "guest's_Bader_charge_e": 0.78, "cell's_moment_μB": 0, "highest_filled_level": {"over_the_film's_valence_edge_eV": -0.05, "share_on_the_guest": 0.52}, "lowest_empty_level": {"over_the_film's_valence_edge_eV": 2.59, "share_on_the_guest": 0.47}, "atoms_within_3.6_Å_of_the_guest_xyz": "O 0.20 0.13 -1.96; O -0.21 -0.02 2.01; O -1.89 -0.47 -0.63; O 2.01 0.17 0.56; Sc 2.08 -1.82 0.35; Sc 1.27 1.53 1.96; O 0.08 2.75 0.88; Sc -1.63 1.21 -2.08; Sc -0.98 -1.93 -2.01; O 0.74 -2.68 -1.05; Sc -2.64 -1.75 0.78; O -2.62 2.19 -0.57; O 0.99 -2.83 1.78; Sc 1.45 1.68 -2.70; Sc -0.05 -1.73 3.09"}}}}, "doubts": ["Some of these results are doubtful; see the notes after them."], "notes_on_the_results": {"doubts": ["At charge −1 in cell 1, in r²SCAN, r²SCAN+rVV10, PBEsol, HSE06 and DD-PBE0, an electron lies in the film, away from the guest."]}, "run_times": ["the guest's starting places, by geometry alone, 2 runs: 6 to 7 s each on 4 vCPUs (AMD EPYC 9755).", "relaxations with a learned potential, and not DFT, 16 runs (106 atoms): 5 to 20 s each on one shared H100.", "relaxations at each charge, in r²SCAN at the searches' cutoff, in our DFT code, 2 runs (106 atoms): 104 to 135 s each on one H100.", "relaxations at each charge, in r²SCAN at the searches' cutoff, in our DFT code, 9 runs (106 atoms): 694 to 1,649 s each on 4 vCPUs (AMD EPYC 9755).", "relaxations of the film with the guest taken out, in r²SCAN at the searches' cutoff, in our DFT code, 7 runs (105 atoms): 139 to 379 s each on 4 vCPUs (AMD EPYC 9755).", "single points in r²SCAN, with the search for lower states, in our DFT code, 7 runs (105 atoms): 72 to 338 s each on 8 vCPUs (AMD EPYC 9755).", "single points in r²SCAN, then r²SCAN+rVV10, then PBEsol, with the search for lower states, in our DFT code, 10 runs (105 to 106 atoms): 90 to 738 s each on 8 vCPUs (AMD EPYC, AMD EPYC 9755).", "single points in HSE06, then DD-PBE0, with the search for lower states, in our DFT code, 2 runs (105 atoms): 17 to 23 s each on one H200.", "single points in HSE06, then DD-PBE0, with the search for lower states, in our DFT code, 4 runs (106 atoms): 27 to 50 s each on one H100.", "single points in HSE06, then DD-PBE0, with the search for lower states, in our DFT code, 4 runs (106 atoms): 902 to 2,460 s each on 16 vCPUs (AMD EPYC 9755).", "the free atom in r²SCAN, in our DFT code (1 atoms): 465 s on 8 vCPUs (AMD EPYC).", "the free atom in r²SCAN+rVV10, in our DFT code (1 atoms): 400 s on 8 vCPUs (AMD EPYC).", "the free atom in PBEsol, in our DFT code (1 atoms): 123 s on 8 vCPUs (AMD EPYC).", "the free atom in HSE06, in our DFT code (1 atoms): 120 s on 8 vCPUs (AMD EPYC).", "the free atom in DD-PBE0, in our DFT code (1 atoms): 95 s on 8 vCPUs (AMD EPYC 9755).", "the guest's own crystal, relaxed in r²SCAN, in our DFT code (1 atoms): 10 s on 8 vCPUs (AMD EPYC).", "the guest's own crystal, relaxed in r²SCAN+rVV10, in our DFT code (1 atoms): 13 s on 8 vCPUs (AMD EPYC).", "the guest's own crystal, relaxed in PBEsol, in our DFT code (1 atoms): 11 s on 8 vCPUs (AMD EPYC)."]}